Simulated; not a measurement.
{"formula": "NiTeO4", "space_group": "Imma", "property": "band gap and magnetic moments under pressure", "method": {"name": "r²SCAN+U (U = 2.4 eV on Ni), from cells of slightly less and more volume with the shape and atoms relaxed, at 0 K", "program": "dft", "known_error": "In our tests of r²SCAN on nine mostly stiff crystals without moments, the gap's dE/d ln V was on average 1.0 eV from the measured one and its dE/dP 7 meV per GPa, though a soft crystal's error per GPa can be many times that, and those tests say nothing of a magnet's slopes."}, "notes": ["The slopes leave out spin–orbit coupling, which can change them.", "The remaining notes are on the crystal's structure and ground state.", "In our tests on oxides of divalent Mn or Ni, the gap in r²SCAN with a U was mostly too narrow, by up to 1.8 eV.", "r²SCAN+U can choose the wrong magnetic order, or give one to a crystal that really has none."], "caution": "Some of these results are doubtful; see the notes after them.", "structure": {"cell": {"a": 6.013, "b": 6.079, "c": 8.602}, "sites": [["Ni", "4c", 0.25, 0.25, 0.25], ["Te", "4a", 0, 0, 0], ["O", "8h", 0, 0.0224, 0.2174], ["O", "8i", 0.2192, 0.25, 0.0024]], "relaxed_in": "r²SCAN+U (U = 2.4 eV on Ni)", "starting_structure": "a calculated one from the Alexandria database"}, "values": {"gap_slope_with_pressure_meV_per_GPa": -7.5, "gap_slope_with_log_volume_eV": 0.59, "least_direct_gap_slope_with_log_volume_eV": 0.59, "log_moment_slope_with_log_volume": -0.03, "hydrostatic_bulk_modulus_GPa": 78.4}, "ground_state": {"method": "r²SCAN+U", "program": "dft", "energy_above_hull_meV_per_atom": 169, "band_gap_eV": 1.76, "band_gap_with_spin_orbit_eV": 1.77, "magnetic_order": "antiferromagnetic"}, "notes_on_the_results": {"notes": ["With 2% less and more volume (steps of 0.02 in ln V), and the shape and atoms relaxed, in the same magnetic order, the pressure changes by +1.63 and −1.51 GPa, which is a bulk modulus of 78.4 GPa. Each 1% of volume changes a by 0.53%, b by 0.16% and c by 0.31%.", "The r²SCAN+U gap changes by −13 meV when squeezed and by +11 meV when stretched, so dE/d ln V is 0.59 eV and dE/dP is −7.5 meV per GPa.", "The gap stays direct, so the least direct gap has nearly the same slope.", "The integral of the spin density's size, which is 0.34 μB per atom, changes by +0.07% when squeezed and by −0.07% when stretched, so d ln m/d ln V is −0.03.", "A slope of under 1 eV in the volume is within the method's error, so even its sign is unsure.", "The remaining notes are on the crystal's structure and ground state.", "The crystal lies 169 meV per atom above another structure of this formula, one from the Materials Project in space group P2_1/c."]}, "run_times": {"this_property": ["r²SCAN+U relaxation in a fixed cell, 6 runs (24 atoms, 108 k-points, spin-polarised): from 41 s (2 steps) to 58 s (4 steps) on 16 vCPUs (Intel Xeon), summing to 4.7 min.", "r²SCAN+U single point with band energies, 3 runs (24 atoms, 108 k-points, bands at 47 k-points, spin-polarised): 33 to 40 s each on 16 vCPUs (Intel Xeon), summing to 1.8 min.", "Together these used 1.7 vCPU-hours."]}}